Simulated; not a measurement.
{"formula": "UTeCl9", "space_group": "P-1", "property": "magnetic ground state among collinear orders", "method": {"name": "r²SCAN+rVV10", "program": "dft", "known_error": "On compounds of Ce, Yb and the actinides in our tests, it told rightly whether a magnet has a net moment or is an antiferromagnet in 29 of 41, and gave moments to 30 of 43 that have no magnetic order. Its competing phases and elements may have used any of our builds. Put on one zero, their energies agreed within 0.13 meV per atom in nine of ten, but about one magnetic run in fifty ended in another state."}, "notes": ["The moments are spins alone, and a site's is that within a sphere whose radius is about 0.4 of its atom's shortest bond.", "A label such as Cl2 counts that element's sites, in the structure's order.", "The values with spin–orbit coupling rest on a further run, with no atom moved and the spins started along c. All the others leave it out. A small change in an actinide's spin doesn't show that the coupling matters little.", "A partly filled 5f shell has several states in r²SCAN, and a calculation can end in one that is up to 0.1 eV per atom above the lowest, with another gap and another ranking of the magnetic orders. In our tests against measurement, r²SCAN bound uranium's fluorides and chlorides too strongly, by 0.06 to 0.24 eV per atom, and most at its highest valences.", "The moments on uranium are the spins alone, without the orbital moment, which opposes the spin and is usually as large or larger. The real moments on uranium, and their order, may be quite different, or they may vanish.", "r²SCAN puts the filled 5f levels of uranium too high and the empty ones too low, so the real gap may be much wider than r²SCAN's, as it was by 1.5 to 2 eV in our tests of three dioxides.", "With spin–orbit coupling a gap in r²SCAN+rVV10 is usually too narrow, so it needn't be nearer the real one than the gap without."], "caution": "Some of these results are doubtful; see the notes after them.", "structure": {"cell": {"a": 6.433, "b": 9.494, "c": 11.453, "alpha": 105.95, "beta": 106.88, "gamma": 90.09}, "sites": [["U", "2i", 0.1227, 0.2669, 0.211], ["Te", "2i", 0.3051, 0.3108, 0.6722], ["Cl", "2i", 0.0442, 0.8036, 0.4346], ["Cl", "2i", 0.0274, 0.9664, 0.7753], ["Cl", "2i", 0.1572, 0.7532, 0.9948], ["Cl", "2i", 0.1325, 0.5959, 0.6663], ["Cl", "2i", 0.2617, 0.5197, 0.2035], ["Cl", "2i", 0.2785, 0.3498, 0.8754], ["Cl", "2i", 0.3845, 0.1411, 0.1057], ["Cl", "2i", 0.4134, 0.2988, 0.429], ["Cl", "2i", 0.4769, 0.0945, 0.6676]], "relaxed_in": "r²SCAN+rVV10", "starting_structure": "a guess, made by putting other elements into another crystal's structure, and relaxing or resizing it with learned potentials"}, "values": {"magnetic_order": "antiferromagnetic", "kind_of_order_is_decided_in_this_method": false, "net_moment_μB_per_formula_unit": 0.0, "site_moments_μB": {"U": [1.08, -1.08], "Cl2": [0.04, -0.04], "Cl3": [0.04, -0.04], "Cl7": [0.04, -0.04], "Cl8": [0.03, -0.03]}, "with_spin_orbit": {"sizes_of_spin_moments_μB": {"U": 0.98}}, "without_it_on_the_same_k_points": {"sizes_of_spin_moments_μB": {"U": 1.08}}, "list_of_orders": [{"order": "spins opposed in all of the U–U pairs at 5.80 Å, none at 6.43 Å, none at 7.22 Å and all at 7.27 Å", "energy_meV_per_magnetic_atom": -0.2}, {"order": "the ground state's order (spins opposed in all of the U–U pairs at 5.80 Å, none at 6.43 Å, all at 7.22 Å and all at 7.27 Å)", "energy_meV_per_magnetic_atom": -0.1}, {"order": "spins opposed in none of the U–U pairs at 5.80 Å, all at 6.43 Å, none at 7.22 Å and all at 7.27 Å", "energy_meV_per_magnetic_atom": -0.1}, {"order": "spins opposed in none of the U–U pairs at 5.80 Å, all at 6.43 Å, all at 7.22 Å and all at 7.27 Å", "energy_meV_per_magnetic_atom": -0.1}, {"order": "parallel spins", "energy_meV_per_magnetic_atom": 0}]}, "ground_state": {"method": "r²SCAN+rVV10", "program": "dft", "energy_above_hull_meV_per_atom": 0}, "notes_on_the_results": {"notes": ["By their coarse meshes of k-points, the list's energies can be several meV off.", "The lowest orders that were compared lie within 1 meV per magnetic atom of each other, so in this method the crystal would order only below about 10 K, if at all, unless other pairs of spins couple more strongly.", "The magnetic order is undecided, since the lowest states are too close to rank with confidence. One of them has a net moment of 1.0 μB per formula unit, and the values are for another. Spins are opposed in all of the U–U pairs at 5.80 Å and in none at 6.43 Å. The spins form alternating (001) layers, 4.4 to 6.1 Å apart.", "This is the lowest state found from 22 collinear starts. The list's distances and energies, per U, are from rougher runs with fewer k-points, on the structure relaxed from parallel spins. With the full k-points, and relaxed only where that promised a gain, this state lies 0.1 meV per U below parallel spins. Relaxing this order promised next to no gain, so its structure is the one to which the parallel start relaxed. In the rougher runs, an opposed order at −0.1 meV per U has a gap in r²SCAN+rVV10 that is 0.06 eV wider than parallel spins'. The list leaves out further states, from −0.1 up."]}}